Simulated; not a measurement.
{"formula": "GaAlAs2", "space_group": "P-4m2", "property": "a dopant's or impurity's charge states, levels and formation energy", "of": {"defect": "Fe on Ga's site"}, "series": ["Guests on Ga's site in GaAlAs2 (P-4m2)", "Fe on Ga's site in different crystals"], "results": {"r²SCAN": {"method": {"name": "r²SCAN supercell at one k-point, searched from several starting structures in PBEsol, corrected for its size, and set against HSE06's band edges, with the energies of the states that are stable or nearly so from a larger supercell of 96 atoms at four k-points", "program": "VASP 6.6.1 for the supercells and the alignment of the band edges, and our DFT code for the host's permittivities, gap in HSE06 and competing phases, with our own scripts for the search, the relaxations and the size correction", "known_error": "As it's run here, against 45 measured levels of 3d metals on a site (19 in Si or Ge), this method was 0.21 eV off on average, or 17% of the gap (101% at worst), and mostly too high, where guessing mid-gap is 24% off. Any that it didn't find in the gap (8) count as at its edge. That missed our pass mark, since it often mistook the change from one guest to another. As it's run here, 30 levels of 3d metals were 0.19 eV from measured ones on average, or 22% of their mean depth, and mostly too high. Any that it didn't find in the gap (1) count as at its edge. The tests of the method as it's run here weren't blind: the calculation, and our rules for which values count, were refined after results on those cases had been seen, though nothing was fitted to them. With earlier builds and no larger supercell, a blind test passed our mark on 28 levels of Ti to Cu, nearly all in tetrahedral semiconductors, whose depths were 0.18 eV from measured ones on average (21% of the mean depth), though both in gaps of over 3.5 eV were 0.8 eV too high. Formation energies were checked only for 8 interstitial 3d metals in Si, and were 0.43 eV (16%) from measured ones on average, and mostly too low.", "formation_energies": "They are VASP's, all lowered by 0.02 eV, which is our DFT code's difference from it on single points at a charge of −1, each with its own elements. That is because VASP's PAW files here are lighter."}, "values": {"host_band_gap_in_HSE06_eV": 1.85, "stable_charges": [0, -1], "transition_levels": [{"charges": "0/-1", "above_valence_band_eV": 0.92, "below_conduction_band_eV": 0.93}], "formation_energy_with_fermi_level_at_valence_band_top_eV": {"+1": 1.09, "0": 0.94, "-1": 1.85, "-2": 3.86}, "formation_energy_with_fermi_level_in_mid_gap_eV": 0.93, "growth_for_these_energies": {"favours_the_defect": "most", "chemical_potentials_from_elements_at_0_K_eV": {"Fe": 0.0, "Ga": -0.69}, "in_equilibrium_with": ["solid FeAs from the Materials Project", "solid GaAs from the Materials Project"]}, "unpaired_electrons": {"0": 5, "-1": 4}, "capture_of_a_carrier": {"check_of_the_relaxation_energy": {"method": "r²SCAN in VASP, on its own structures, corrected for each cell's size", "in_the_first_supercell_at_one_k_point_eV": 0.1, "in_96_atoms_with_four_k_points_eV": 0.09}, "charge_before": 0, "captures": "electron", "zero_phonon_line_eV": 0.93, "relaxation_energy_eV": 0.1, "mean_phonon_energy_meV": null, "huang_rhys_factor": null, "classical_barrier_to_nonradiative_capture_eV": null, "emission_peak_if_radiative_eV": 0.82, "emission_width_at_300_K_eV": 0.17}}, "bader_charges": {"method": "Bader's partition of r²SCAN's density in our DFT code, on VASP's structures and spins, in units of e. They are usually much smaller than formal charges.", "by_the_cell's_charge": {"0": {"guest": 0.86, "atom_that_it_replaces": 0.78, "nearest_neighbours": [{"element": "As", "count": 4, "mean_charge": -1.47, "in_the_perfect_crystal": -1.45}]}, "−1": {"guest": 0.75, "atom_that_it_replaces": 0.78, "nearest_neighbours": [{"element": "As", "count": 4, "mean_charge": -1.54, "in_the_perfect_crystal": -1.45}]}}}, "second_code": {"method": "Our DFT code repeated the stable states in r²SCAN as single points on VASP's structures and spins, with its own PAW files and its own energies of the elements. It then searched each for a lower electronic state, with the spin free and the atoms held. The structures, the band edges, any change in a larger supercell and any hydrogen-like estimate are taken from the first calculation, so those aren't checked.", "levels_above_valence_band": {"(0/−1)": {"VASP_eV": 0.92, "dft_eV": 0.91, "difference_as_percent_of_the_gap": -0.8}}, "formation_energy_from_the_elements_in_mid_gap": {"VASP_eV": 1.64, "dft_eV": 1.62, "difference_as_percent": -1.1}, "search_by_charge": {"0": "It found no state more than 0.05 eV lower.", "−1": "It found no state more than 0.05 eV lower."}}}, "HSE06": {"method": {"name": "HSE06 supercell at one k-point, with the atoms relaxed from where r²SCAN left them after a search in PBEsol, and corrected for its size, with r²SCAN's changes of energy in a larger supercell of 96 atoms at four k-points", "program": "Our DFT code, after the semilocal runs in VASP 6.6.1, with our own scripts for the search, the relaxations and the size correction", "known_error": "As it's run here, against 45 measured levels of 3d metals on a site (19 in Si or Ge), this method was 0.18 eV off on average, or 16% of the gap (101% at worst), where guessing mid-gap is 24% off. Any that it didn't find in the gap (7) count as at its edge. That missed our pass mark, since it often mistook the change from one guest to another. As it's run here, 30 levels of 3d metals were 0.18 eV from measured ones on average, or 21% of their mean depth. Any that it didn't find in the gap (5) count as at its edge. The tests of the method as it's run here weren't blind: the calculation, and our rules for which values count, were refined after results on those cases had been seen, though nothing was fitted to them."}, "values": {"host_band_gap_eV": 1.85, "stable_charges": [0, -1], "transition_levels": [{"charges": "0/-1", "above_valence_band_eV": 0.56, "below_conduction_band_eV": 1.29}], "capture_of_a_carrier": {"check_of_the_relaxation_energy": {"method": "r²SCAN in VASP, on its own structures, corrected for each cell's size", "in_the_first_supercell_at_one_k_point_eV": 0.1, "in_96_atoms_with_four_k_points_eV": 0.09}, "charge_before": 0, "captures": "electron", "zero_phonon_line_eV": 1.29, "relaxation_energy_eV": 0.11, "mean_phonon_energy_meV": null, "huang_rhys_factor": null, "classical_barrier_to_nonradiative_capture_eV": null, "emission_peak_if_radiative_eV": 1.17, "emission_width_at_300_K_eV": 0.18}}}, "DD-RSH-CAM": {"method": {"name": "DD-RSH-CAM supercell at one k-point, with the atoms relaxed from where r²SCAN left them after a search in PBEsol, and corrected for its size, with r²SCAN's changes of energy in a larger supercell of 96 atoms at four k-points", "program": "Our DFT code, after the semilocal runs in VASP 6.6.1, with our own scripts for the search, the relaxations and the size correction", "known_error": "As it's run here, against 42 measured levels of 3d metals on a site (19 in Si or Ge), this method was 0.23 eV off on average, or 19% of the gap (89% at worst), where guessing mid-gap is 24% off. Any that it didn't find in the gap (7) count as at its edge. That missed our pass mark, since it often mistook the change from one guest to another. It gave no value for 3 more. As it's run here, 27 levels of 3d metals were 0.44 eV from measured ones on average, or 51% of their mean depth. We count that as a miss. Any that it didn't find in the gap (7) count as at its edge. It gave no value for 3 more, which may be the harder ones. The tests of the method as it's run here weren't blind: the calculation, and our rules for which values count, were refined after results on those cases had been seen, though nothing was fitted to them."}, "values": {"host_band_gap_eV": 2.01, "stable_charges": [0, -1], "transition_levels": [{"charges": "0/-1", "above_valence_band_eV": 0.58, "below_conduction_band_eV": 1.43}], "capture_of_a_carrier": {"check_of_the_relaxation_energy": {"method": "r²SCAN in VASP, on its own structures, corrected for each cell's size", "in_the_first_supercell_at_one_k_point_eV": 0.1, "in_96_atoms_with_four_k_points_eV": 0.09}, "charge_before": 0, "captures": "electron", "zero_phonon_line_eV": 1.43, "relaxation_energy_eV": 0.13, "mean_phonon_energy_meV": 36, "huang_rhys_factor": 3.6, "classical_barrier_to_nonradiative_capture_eV": 3.34, "emission_peak_if_radiative_eV": 1.31, "emission_width_at_300_K_eV": 0.21}}}}, "agreement": "The functionals r²SCAN, HSE06 and DD-RSH-CAM agree that this defect can turn negative (an acceptor level), and that it is stable at a charge of 0 and −1. A level counts here however deep it is, and needn't dope the crystal. The one level that can be compared is (0/−1): r²SCAN, HSE06 and DD-RSH-CAM put it 50%, 30% and 29% of the way up their gaps, and differ by 21% of the gap. These results aren't independent: the hybrids start from r²SCAN's structures and spins, or from each other's, and try no other charge, and r²SCAN takes HSE06's band edges.", "formation_energy_from_the_elements_in_mid_gap": {"about": "The guest comes from its element at 0 K, and any atom that it replaces returns to its own, so no compound limits their chemical potentials. The Fermi level is in the middle of HSE06's gap, and each method has its own lowest charge there. The elements have r²SCAN's structures and magnetic orders in each method, but for weak moments and moves worth under 0.05 eV, and any change that r²SCAN found in a larger supercell is added in each. Unless it's noted otherwise, the r²SCAN and rev-vdW-DF2 values are VASP's, shifted by our DFT code's difference from it on single points in r²SCAN. The HSE06 value comes from the same code and supercells as its levels, with no dispersion forces. The rev-vdW-DF2 value comes from single points in VASP on r²SCAN's structures and spins, at each charge within 0.5 eV of the lowest in r²SCAN. HSE06's and rev-vdW-DF2's formation energies haven't been checked against measurements. HSE06's value rests on elemental Fe, and a hybrid is poorly suited to a magnetic metal.", "r²SCAN": {"program": "VASP, shifted towards our DFT code", "charge": -1, "energy_eV": 1.62}, "HSE06": {"program": "our DFT code", "charge": -1, "energy_eV": 0.97, "by_charge_with_fermi_level_at_valence_band_top_eV": {"0": 1.33, "−1": 1.89}}, "rev-vdW-DF2": {"program": "VASP, shifted towards our DFT code", "charge": -1, "energy_eV": 1.81}, "agreement": {"on_the_sign": "they agree", "spread_eV": 0.84, "spread_as_percent_of_the_mean_size": 57}}, "explaining_quantities": {"about": "These are for the first supercell, and the charges that came out stable, except those whose energy is only an estimate. Each functional relaxes from the last one's structure, and stops once it's predicted to gain under 8 meV more (16 in r²SCAN, after its first step), so distances may be a few hundredths of an Å off its own minimum, or still the last one's. One k-point can split bonds that should be equal, by as much as 6% for a soft centre in a narrow gap, and so a splitting of that size doesn't show a real distortion. A guest's move off its site may be false too. Orbitals are Kohn–Sham ones at the supercell's one k-point, which misses the band edges, and count from that functional's own valence-band top with no correction for the cell's charge, so they aren't transition levels. The nearest atoms needn't all be bonded.", "host_band_edges_on_r²SCAN's_structure_with_the_mean_potentials_aligned": {"r²SCAN": {"valence_band_top_eV": 0.0, "conduction_band_bottom_eV": 1.45}, "HSE06": {"valence_band_top_eV": -0.2, "conduction_band_bottom_eV": 1.65}}, "host_static_permittivity_in_r²SCAN_principal_values": [11.8, 11.8, 11.8], "r²SCAN": {"moments_and_shares": "within VASP's atomic spheres", "nearest_atoms_of_the_replaced_atom_Å": {"As": [2.46, 2.46, 2.46, 2.46]}, "by_charge": {"0": {"nearest_atoms_Å": {"As": [2.43, 2.43, 2.44, 2.44]}, "guest_off_its_site_Å": 0.02, "largest_move_of_a_host_atom_Å": 0.04, "the_cell's_moment_μB": 5, "moment_on_the_guest_μB": 3.59, "highest_filled_orbital": {"eV": 0.02, "percent_on_the_guest": 9}, "lowest_empty_orbital": {"eV": 0.86, "percent_on_the_guest": 85}}, "-1": {"nearest_atoms_Å": {"As": [2.43, 2.43, 2.43, 2.43]}, "guest_off_its_site_Å": 0.01, "largest_move_of_a_host_atom_Å": 0.04, "the_cell's_moment_μB": 4, "moment_on_the_guest_μB": 3.29, "highest_filled_orbital": {"eV": 0.62, "percent_on_the_guest": 89}, "lowest_empty_orbital": {"eV": 1.46, "percent_on_the_guest": 90}}}}, "HSE06": {"moments_and_shares": "Hirshfeld's and Voronoi's, in our DFT code", "nearest_atoms_of_the_replaced_atom_Å": {"As": [2.46, 2.46, 2.46, 2.46]}, "by_charge": {"0": {"nearest_atoms_Å": {"As": [2.45, 2.45, 2.45, 2.45]}, "guest_off_its_site_Å": 0.01, "largest_move_of_a_host_atom_Å": 0.02, "the_cell's_moment_μB": 5, "moment_on_the_guest_μB": 3.87, "highest_filled_orbital": {"eV": -0.08, "percent_on_the_guest": 3}, "lowest_empty_orbital": {"eV": 1.47, "percent_on_the_guest": 53}}, "-1": {"nearest_atoms_Å": {"As": [2.46, 2.46, 2.47, 2.47]}, "guest_off_its_site_Å": 0.01, "largest_move_of_a_host_atom_Å": 0.04, "the_cell's_moment_μB": 4, "moment_on_the_guest_μB": 3.54, "highest_filled_orbital": {"eV": 0.08, "percent_on_the_guest": 6}, "lowest_empty_orbital": {"eV": 2.38, "percent_on_the_guest": 23}}}}, "DD-RSH-CAM": {"moments_and_shares": "Hirshfeld's and Voronoi's, in our DFT code", "nearest_atoms_of_the_replaced_atom_Å": {"As": [2.46, 2.46, 2.47, 2.47]}, "by_charge": {"0": {"nearest_atoms_Å": {"As": [2.47, 2.48, 2.48, 2.48]}, "guest_off_its_site_Å": 0.01, "largest_move_of_a_host_atom_Å": 0.02, "the_cell's_moment_μB": 5, "moment_on_the_guest_μB": 4.26, "highest_filled_orbital": {"eV": -0.12, "percent_on_the_guest": 2}, "lowest_empty_orbital": {"eV": 1.96, "percent_on_the_guest": 56}}, "-1": {"nearest_atoms_Å": {"As": [2.5, 2.5, 2.51, 2.51]}, "guest_off_its_site_Å": 0.01, "largest_move_of_a_host_atom_Å": 0.04, "the_cell's_moment_μB": 4, "moment_on_the_guest_μB": 3.77, "highest_filled_orbital": {"eV": 0.04, "percent_on_the_guest": 4}, "lowest_empty_orbital": {"eV": 2.58, "percent_on_the_guest": 5}}}}}, "structure": {"host": {"relaxed_in": "r²SCAN", "relaxed_by": "our DFT code", "cell": {"a": 4.014, "c": 5.669}, "sites": [["Ga", "1a", 0, 0, 0], ["Al", "1c", 0.5, 0.5, 0.5], ["As", "2g", 0, 0.5, 0.2507]], "starting_structure": "an ordered model of a disordered alloy, made by putting other elements into a structure from the Materials Project or the Crystallography Open Database and relaxing it with the learned potential PET-OMat"}, "defect_in_r²SCAN": {"supercell_vectors_Å": [[-4.014, -8.028, -5.669], [4.014, -8.028, 5.669], [-8.028, 4.014, 5.669]], "the_16_nearest_atoms_from_the_guest_by_charge_Å": {"0": [["As", 1.98, 0.0, -1.41], ["As", -1.98, 0.0, -1.41], ["As", 0.0, 2.0, 1.39], ["As", 0.0, -2.0, 1.39], ["Al", 2.0, 2.01, 2.81], ["Al", 2.0, -2.01, 2.82], ["Al", -2.0, 2.01, 2.82], ["Al", -2.01, -2.01, 2.82], ["Al", -2.0, -2.0, -2.84], ["Ga", 4.01, 0.0, -0.01], ["Al", -2.0, 2.0, -2.84], ["Al", 2.01, 2.0, -2.85], ["Al", 2.01, -2.0, -2.84], ["Ga", -4.02, 0.0, -0.01], ["Ga", 0.0, 4.02, -0.02], ["Ga", 0.0, -4.02, -0.02]], "-1": [["As", 0.01, 1.99, 1.39], ["As", -0.01, -1.99, 1.39], ["As", -1.99, 0.0, -1.4], ["As", 1.98, 0.0, -1.4], ["Al", -1.98, 2.02, 2.81], ["Al", 1.98, -2.02, 2.81], ["Al", -2.02, 1.98, -2.82], ["Al", -1.99, -2.01, 2.82], ["Al", -2.02, -1.98, -2.82], ["Al", 1.99, 2.02, 2.82], ["Al", 2.01, 1.98, -2.83], ["Al", 2.02, -1.98, -2.83], ["Ga", 0.0, -4.01, 0.02], ["Ga", -0.01, 4.01, 0.02], ["Ga", 4.01, 0.0, -0.03], ["Ga", -4.01, 0.0, -0.03]]}}}, "notes": {"on all the methods": ["Charges from +1 to −3 were calculated, in a supercell of 48 atoms whose images lie 10.6 Å apart. There, at one mean-value k-point, away from Γ, VASP relaxed 44 defect structures with PBEsol, and then, with r²SCAN, the best at each charge that the defect held. A relaxation stops, often at its first step in the second functional, once it is predicted to gain under 4 meV more in the first or 8 meV in the second (16 after its first step), and that gain is counted. One that runs out of steps may have up to 50 meV left. The size correction (after Kumagai and Oba) uses a static permittivity of 11.8. Of the structures in PBEsol, 16 began from random distortions, at charges of +1, 0, −1 and −2. Where PBEsol left other forms near the best there, the lowest few were relaxed in r²SCAN too. That stage found no clearly lower state that is counted.", "Only the nearest neighbours are listed, so longer bonds may be left out.", "Every value leaves out spin–orbit coupling, which in r²SCAN narrows the host's gap by 0.10 eV (7%).", "The host was relaxed with its symmetry kept. On a coarser k-mesh that both codes took, VASP's gap with the supercell's PAW files differs from our DFT code's in HSE06 by −0.003 eV (−0.2%), and in DD-RSH-CAM by −0.003 eV (−0.2%).", "DD-RSH-CAM's share of exact exchange comes from the electronic permittivity in r²SCAN, and wasn't made self-consistent. Fitted to the screening in the random-phase approximation on r²SCAN's bands, its inverse range is 1.20 Å⁻¹.", "The search can still miss a lower structure. In 91 settled defects of a random sample, twelve further random starting structures at each charge that they held lowered the least energy at some Fermi level by over 0.1 eV in 11, in r²SCAN's first supercell. The median of those falls was 0.4 eV (17% of the gap), and the largest 1.9 eV. Counting unstable charges too, 27 of 424 states fell by over 0.1 eV. This record's values include no such further random structures.", "To scale any error here, 0.1 eV is 5.4% of this crystal's gap in HSE06. The tests and other runs of ours that the methods' notes cite mostly used earlier builds of the programs."], "on r²SCAN": ["Aligned by the mean electrostatic potential, HSE06's valence-band top lies 0.20 eV below r²SCAN's, and its conduction-band bottom 0.19 eV above r²SCAN's, whose gap is 1.45 eV with the supercell's settings. Unless it is said below, a deep level stays put while those edges move, so its depth changes by that edge's shift.", "With r²SCAN, VASP also relaxed the states that are stable or nearly so in a larger supercell, of 96 atoms whose images lie 13.9 Å apart, and corrected them likewise. That changed their energies by +0.15 eV at +1, +0.04 eV at 0, +0.01 eV at −1 and −0.02 eV at −2. In that cell they and the perfect crystal were last relaxed with four k-points in place of one, which by itself changed their energies by up to 0.04 eV, except that a state with a trapped or a widely spread carrier kept one, and takes that change from a state without it. The results include those changes, while the structures and the relaxation that follows a capture are the first cell's. Any other charge takes the change of the nearest one that was repeated. Counting from the valence-band top, the first cell alone gave (0/−1) at 0.95 eV.", "No positive state was found to be stable in the gap (though the crossing (+1/0) lies only 0.16 eV inside the valence band).", "At a charge of −1, with four unpaired electrons and 94% of the atoms' spin on one Fe, it has 4 As at 2.43 Å, where Ga had 4 As at 2.46 Å. At a charge of 0, with five unpaired electrons and 85% of the atoms' spin on one Fe, it has 4 As at 2.44 Å, where Ga had 4 As at 2.46 Å.", "These energies put the crystal 4 meV per atom above its competing phases of other formulas, which is within the functional's error, so it is taken as level with them, which narrows the chemical potentials' range or fixes them.", "At a charge of 0 the defect can capture an electron from the conduction-band bottom, which frees 0.93 eV. The atoms then move, by 0.9 amu^½ Å in mass-weighted distance, and give 0.10 eV to phonons, so the emission peaks at 0.82 eV. Of that relaxation, 0.04 eV is the correction for the cell's size, mostly for the ions' polarisation beyond it. The motion and its forces are only those within the cell. They relax too little within the cell for the phonons' energy to be told from noise, but by a classical estimate the band is 0.17 eV wide at half its height at 300 K. As it came, that energy is 37 meV, for a Huang–Rhys factor of 2.7, which is only for information. The two states' parabolas cross 1.7 eV up, which is the classical barrier to capture without light. Any error in HSE06's gap passes into these energies. This isn't the light of a transition within Fe's own d or f shells, which wasn't calculated. With so little relaxation the barrier can't be told from noise either. In our tests of an earlier version of this method in GaN, emission peaks were 0.15 to 0.9 eV too low, or 4 to 26% of its gap.", "Where Fe has a partly filled d or f shell, its levels are less sure, since r²SCAN misplaces such a shell.", "At a charge of +1, where it isn't stable, the last carriers may be the band's own, which only so small a cell holds near the defect.", "The chemical potentials rest on energies at 0 K in r²SCAN, by our DFT code, of the elements, the host and any competing phases, each relaxed within its symmetry and searched for lower magnetic states in small cells. Those phases were picked from lists of known and predicted crystals by earlier calculations and learned potentials' estimates, so one may have been missed. Unmeasured cells that seem to be only the host with a little of the guest weren't counted.", "The formation energy depends only on the difference between the two chemical potentials, and other pairs may give the same."], "on HSE06": ["Our DFT code then relaxed the perfect cell and four of the defect's structures in HSE06, on the same lattice. The perfect cell's atoms hardly moved. The valence-band top and the gap of 1.85 eV are HSE06's by our DFT code for the crystal's own cell, whose atoms were relaxed likewise, but on a k-mesh and with its symmetry kept. That hardly changed the gap.", "At each structure's end our DFT code searched for a lower electronic state, with the net spin free. The atoms were held in that search, so it can miss a state that is lower only once they have moved. For the states that count it found none more than 0.03 eV lower.", "With r²SCAN, VASP also relaxed the states that are stable or nearly so in a larger supercell, of 96 atoms whose images lie 13.9 Å apart, and corrected them likewise. That changed their energies by +0.15 eV at +1, +0.04 eV at 0, +0.01 eV at −1 and −0.02 eV at −2. In that cell they and the perfect crystal were last relaxed with four k-points in place of one, which by itself changed their energies by up to 0.04 eV, except that a state with a trapped or a widely spread carrier kept one, and takes that change from a state without it. HSE06 wasn't run in that cell, and its energies at those charges are given the same changes. Any other charge takes the change of the nearest one that was repeated.", "As the Fermi level rises through the gap, the defect's charge goes from 0 to −1. (0/−1) lies 0.56 eV above the valence-band top and 1.29 eV below the conduction-band bottom. No positive state was found to be stable in the gap.", "Counting from the valence-band top, the study from r²SCAN's energies, in the same gap, has (0/−1) at 0.92 eV.", "At a charge of −1, with four unpaired electrons and 89% of the atoms' spin on one Fe, it has 4 As at 2.47 Å, where Ga had 4 As at 2.46 Å. At a charge of 0, with five unpaired electrons and 77% of the atoms' spin on one Fe, it has 4 As at 2.45 Å, where Ga had 4 As at 2.46 Å.", "In HSE06 some of the charge is in a band at a charge of +1, so that state is left out.", "The defect's own relaxation in HSE06 gained 0.01 eV at 0, 0.04 eV at −1 and 0.03 eV at −2.", "At a charge of 0 the defect can capture an electron from the conduction-band bottom, which frees 1.29 eV. The atoms then move, by 1.0 amu^½ Å in mass-weighted distance, and give 0.11 eV to phonons, so the emission peaks at 1.17 eV. Of that relaxation, 0.04 eV is the correction for the cell's size, mostly for the ions' polarisation beyond it. The motion and its forces are only those within the cell. They relax too little within the cell for the phonons' energy to be told from noise, but by a classical estimate the band is 0.18 eV wide at half its height at 300 K. As it came, that energy is 36 meV, for a Huang–Rhys factor of 3.1, which is only for information. The two states' parabolas cross 3.1 eV up, which is the classical barrier to capture without light. Any error in HSE06's gap passes into these energies. This isn't the light of a transition within Fe's own d or f shells, which wasn't calculated. With so little relaxation the barrier can't be told from noise either. This hybrid's light, as it's calculated here, wasn't checked against measurement.", "Where Fe has a partly filled d or f shell, its levels are less sure, since its starting structures and spins come from semilocal functionals, and a hybrid too can misplace such a shell."], "on DD-RSH-CAM": ["Our DFT code then relaxed the perfect cell and four of the defect's structures in DD-RSH-CAM, on the same lattice. The perfect cell's atoms moved by up to 0.01 Å, which gained 0.01 eV, and the defect's structures were given the same moves beforehand. The valence-band top and the gap of 2.01 eV are DD-RSH-CAM's by our DFT code for the crystal's own cell, whose atoms were relaxed likewise, but on a k-mesh and with its symmetry kept. That narrowed the gap by 0.01 eV. DD-RSH-CAM's share of exact exchange falls from 100% at short range to 10% at long range, which is the inverse of the crystal's electronic permittivity, and is half way between at 0.4 Å.", "At each structure's end our DFT code searched for a lower electronic state, with the net spin free. The atoms were held in that search, so it can miss a state that is lower only once they have moved. For the states that count it found none more than 0.03 eV lower.", "With r²SCAN, VASP also relaxed the states that are stable or nearly so in a larger supercell, of 96 atoms whose images lie 13.9 Å apart, and corrected them likewise. That changed their energies by +0.15 eV at +1, +0.04 eV at 0, +0.01 eV at −1 and −0.02 eV at −2. In that cell they and the perfect crystal were last relaxed with four k-points in place of one, which by itself changed their energies by up to 0.04 eV, except that a state with a trapped or a widely spread carrier kept one, and takes that change from a state without it. DD-RSH-CAM wasn't run in that cell, and its energies at those charges are given the same changes. Any other charge takes the change of the nearest one that was repeated.", "As the Fermi level rises through the gap, the defect's charge goes from 0 to −1. (0/−1) lies 0.58 eV above the valence-band top and 1.43 eV below the conduction-band bottom. No positive state was found to be stable in the gap.", "Counting from the valence-band top, the study from r²SCAN's energies, in HSE06's gap of 1.8 eV, has (0/−1) at 0.92 eV. That puts (0/−1) 0.93 eV below HSE06's conduction-band bottom.", "At a charge of −1, with four unpaired electrons and 94% of the atoms' spin on one Fe, it has 4 As at 2.51 Å, where Ga had 4 As at 2.46 Å. At a charge of 0, with five unpaired electrons and 85% of the atoms' spin on one Fe, it has 4 As at 2.48 Å, where Ga had 4 As at 2.46 Å.", "In DD-RSH-CAM some of the charge is in a band at a charge of +1 and −2, so those are left out.", "The defect's own relaxation in DD-RSH-CAM gained 0.03 eV at 0 and 0.10 eV at −1.", "At a charge of 0 the defect can capture an electron from the conduction-band bottom, which frees 1.43 eV. The atoms then move, by 1.1 amu^½ Å in mass-weighted distance, and give 0.13 eV to phonons, so the emission peaks at 1.31 eV. Of that relaxation, 0.04 eV is the correction for the cell's size, mostly for the ions' polarisation beyond it. The motion and its forces are only those within the cell. By the forces that set off that motion, the phonons' mean energy is 36 meV, and so the Huang–Rhys factor is 3.6. That makes the band 0.16 eV wide at half its height in the cold, and 0.21 eV at 300 K. The two states' parabolas cross 3.3 eV up, which is the classical barrier to capture without light. Any error in DD-RSH-CAM's gap passes into these energies. Stiff modes rule the phonons' mean energy, so the Huang–Rhys factor is a lower bound. This isn't the light of a transition within Fe's own d or f shells, which wasn't calculated. This hybrid's light, as it's calculated here, wasn't checked against measurement.", "Where Fe has a partly filled d or f shell, its levels are less sure, since its starting structures and spins come from semilocal functionals, and a hybrid too can misplace such a shell."]}, "run_times": ["HSE06 single point, with a search for lower states, in our DFT code, 2 runs (48 atoms): 212 to 1,399 s each on 8 vCPUs (AMD EPYC, Intel Xeon).", "HSE06 relaxation, with a search for lower states, in our DFT code, 5 runs (48 atoms): 198 to 1,449 s each on 8 vCPUs (AMD EPYC, Intel Xeon).", "HSE06 band edges of the host in our DFT code, 2 runs (4 atoms): 8 to 16 s each on 16 vCPUs (Intel Xeon).", "HSE06 relaxation of the host's own cell in our DFT code (4 atoms): 9 s on 8 vCPUs (AMD EPYC).", "DD-RSH-CAM single point, with a search for lower states, in our DFT code, 2 runs (48 atoms): 738 to 1,377 s each on 8 vCPUs (AMD EPYC, Intel Xeon).", "DD-RSH-CAM relaxation, with a search for lower states, in our DFT code, 5 runs (48 atoms): 225 to 4,898 s each on 8 vCPUs (Intel Xeon).", "DD-RSH-CAM band edges of the host in our DFT code, 2 runs (4 atoms): 8 to 19 s each on 16 vCPUs (AMD EPYC, Intel Xeon).", "DD-RSH-CAM relaxation of the host's own cell in our DFT code (4 atoms): 11 s on 8 vCPUs (AMD EPYC).", "HSE06 single point of a reference in our DFT code, 2 runs (1 to 4 atoms): 28 to 43 s each on 8 vCPUs (AMD EPYC).", "r²SCAN single point, with a search for lower states, in our DFT code, 3 runs (48 atoms): 42 to 180 s each on 8 vCPUs (AMD EPYC, Intel Xeon).", "r²SCAN single point of a reference in our DFT code, 2 runs (1 to 4 atoms): 4 s each on 8 vCPUs (AMD EPYC)."]}